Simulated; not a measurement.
{"material": "amorphous Ti₈₃Nb₁₇ oxide", "family": "optical oxide films and glasses", "design": {"base": "Ti", "second": "Nb", "second_percent": 17, "third": null, "third_percent": 0, "fourth": null, "fourth_percent": 0}, "nominal_atomic_percent": {"Nb": 5.51, "O": 67.59, "Ti": 26.9}, "method": "One cell of this glass, which learned potentials quenched from the melt and DFT then relaxed. One cell's values scatter about the glass's. Springs kept the hot anions from pairing. So fast a quench leaves more disorder than a real glass has, and the composition may really crystallise or unmix. VASP then calculated the cells in r²SCAN+rVV10 at one k-point, without spin. A cell counts as relaxed if no force is over 0.15 eV/Å. A learned potential proposes how the ions follow a strain or a field, and directions in which it slides are pinned. That can leave one cell's modulus a fifth too high. The moduli are Voigt's averages, an upper bound. Neighbours are counted within 1.32 times the cation's usual distance to its three nearest anions, and their means are over the cations. The mean bond length averages each kind of bond's median. The formation energy is from the elements' crystals and molecules, whose runs had their own cutoff and k-meshes, with no correction. The electrons' responses are plain r²SCAN's. The spectrum is of independent electrons on a finer mesh, with the empty bands raised by HSE06's shift. Tauc's line is fitted where α is 30,000 to 200,000 per cm, and no gap is given where it ends well below the cells' lowest transitions. The index is at 633 nm, from ε∞ in a finite field, with that spectrum's dispersion.", "check_against_measurements": {"summary": "Against measurements on dense films and bulk glasses of oxides and oxynitrides, this method's mean error, and its root-mean-square error in a change, were: density 1% low and 5% (45 cases); Young's modulus 18% low and 21% (29 cases); index 1% high and 3% (34 cases); dielectric constant κ 3% low and 37% (76 cases); Tauc gap 13% low and 23% (31 cases, and 1 with no value). Over amorphous materials of all sorts, they were 1% high and 2% for 50 bond lengths, and 1% high and 13% for 53 coordination numbers. No formation energy or thermal conductivity was compared.", "properties": {"density": {"bar": "met", "least_change_taken_as_resolved": "12%"}, "Young's modulus": {"bar": "missed, with an error in a change of 21% (23% among films), against a bar of 11% and 64% for predicting no change", "least_change_taken_as_resolved": "26%"}, "refractive index": {"bar": "missed, with an error in a change of 4.1% among films, against a bar of 3.5% and 19% for predicting no change", "least_change_taken_as_resolved": "7%"}, "dielectric constant κ": {"bar": "missed, with an error in a change of 37% (45% among films), against a bar of 15% and 90% for predicting no change", "least_change_taken_as_resolved": "57%"}, "Tauc gap": {"bar": "missed, with an error in a change of 23%, against a bar of 9% and 39% for predicting no change", "least_change_taken_as_resolved": "26%"}, "mean bond length": {"bar": "missed, with an error in a change of 2.7% among films, against a bar of 2% and 22% for predicting no change", "least_change_taken_as_resolved": "4%"}, "mean coordination number": {"bar": "missed, with an error in a change of 13% (15% among films), against a bar of 10% and 69% for predicting no change", "least_change_taken_as_resolved": "17%"}}}, "atoms_in_the_cell": {"Nb": 6, "O": 69, "Ti": 27}, "density_g_per_cm3": 4.244, "youngs_modulus_gpa": 122.207, "mean_coordination": 5.606, "mean_bond_length_angstrom": 1.954, "formation_energy_ev_per_atom": -3.201, "bulk_modulus_gpa": 98.211, "shear_modulus_gpa": 47.271, "failures": [], "structure_from_the_learned_potential": {"cubic_cell_side_angstrom": 10.523, "positions_angstrom": {"Nb": [[7.714, 1.814, 5.022], [6.28, 6.019, 5.123], [1.161, 2.275, 9.622], [4.211, 3.46, 2.064], [6.372, 8.287, 1.821], [10.051, 9.965, 10.033]], "O": [[2.659, 7.824, 3.498], [3.224, 4.568, 7.325], [1.461, 0.501, 0.007], [3.217, 7.662, 7.338], [4.691, 7.521, 1.318], [6.241, 0.733, 8.624], [5.365, 3.544, 8.723], [7.664, 4.808, 9.367], [6.712, 8.223, 8.417], [8.286, 0.898, 6.804], [5.204, 6.264, 8.99], [8.367, 8.517, 2.447], [6.763, 3.017, 6.054], [4.116, 1.975, 6.706], [3.31, 5.439, 2.799], [1.186, 6.338, 1.668], [6.098, 0.763, 4.945], [4.165, 4.796, 0.557], [0.637, 0.897, 6.318], [3.666, 2.785, 3.835], [6.444, 6.651, 3.2], [10.506, 3.025, 0.27], [1.607, 0.865, 3.715], [3.747, 9.673, 4.796], [0.707, 9.314, 2.634], [8.742, 3.443, 7.825], [9.255, 6.055, 2.31], [10.371, 0.966, 8.723], [0.497, 4.664, 3.493], [7.413, 1.938, 0.226], [1.597, 8.965, 5.643], [5.136, 7.489, 5.473], [4.901, 1.983, 1.311], [9.203, 10.402, 4.329], [8.196, 6.922, 5.261], [4.09, 0.859, 9.835], [5.163, 9.695, 7.09], [10.1, 5.133, 6.181], [6.336, 9.842, 0.717], [0.679, 3.328, 7.938], [7.175, 6.724, 0.689], [6.785, 5.501, 6.954], [4.953, 4.742, 5.113], [10.358, 2.255, 2.771], [2.244, 8.201, 0.378], [9.787, 8.965, 6.734], [10.109, 8.166, 0.366], [9.533, 0.372, 1.209], [7.827, 4.774, 4.103], [4.254, 8.946, 9.555], [2.583, 0.013, 7.931], [8.464, 9.844, 9.196], [2.591, 6.089, 9.832], [8.838, 6.757, 8.482], [2.138, 3.282, 1.898], [10.39, 7.32, 4.141], [5.958, 4.161, 2.357], [0.83, 6.099, 8.097], [2.733, 3.193, 9.601], [7.75, 1.898, 3.069], [1.885, 3.498, 5.384], [2.137, 6.16, 5.415], [7.317, 9.19, 5.916], [8.648, 4.016, 1.489], [0.726, 8.855, 8.864], [9.441, 2.603, 5.318], [5.934, 9.172, 3.346], [3.417, 10.123, 1.854], [10.358, 5.507, 10.252]], "Ti": [[4.26, 0.632, 7.948], [3.989, 4.632, 9.13], [1.013, 9.866, 7.09], [1.517, 2.812, 3.531], [9.951, 7.815, 2.235], [9.444, 5.667, 4.579], [3.053, 7.86, 5.581], [10.358, 0.387, 3.047], [3.237, 6.471, 1.064], [9.54, 5.154, 8.499], [4.802, 7.987, 8.239], [7.35, 5.278, 2.278], [8.632, 2.153, 1.519], [9.878, 2.027, 6.996], [10.439, 4.716, 1.445], [2.981, 9.884, 0.107], [2.527, 9.731, 3.362], [3.727, 3.384, 5.686], [1.834, 6.152, 3.533], [5.596, 9.6, 5.093], [1.0, 7.128, 9.784], [5.91, 0.934, 10.522], [9.017, 8.665, 5.245], [6.924, 3.872, 7.742], [7.138, 6.541, 9.355], [7.246, 9.947, 7.711], [1.427, 4.927, 6.803]]}}, "structure_relaxed_by_dft": {"cubic_cell_side_angstrom": 10.494, "positions_angstrom": {"Nb": [[7.7, 1.841, 4.988], [6.267, 6.019, 5.111], [1.18, 2.25, 9.59], [4.195, 3.468, 2.067], [6.376, 8.286, 1.819], [10.035, 9.922, 10.014]], "O": [[2.65, 7.799, 3.482], [3.219, 4.552, 7.305], [1.436, 0.469, 0.016], [3.183, 7.643, 7.331], [4.693, 7.519, 1.302], [6.214, 0.719, 8.596], [5.356, 3.521, 8.729], [7.651, 4.785, 9.348], [6.699, 8.203, 8.391], [8.262, 0.905, 6.778], [5.197, 6.247, 8.96], [8.344, 8.492, 2.439], [6.734, 3.021, 6.04], [4.113, 1.966, 6.696], [3.329, 5.441, 2.791], [1.174, 6.319, 1.678], [6.072, 0.789, 4.922], [4.164, 4.79, 0.558], [0.628, 0.888, 6.262], [3.658, 2.775, 3.829], [6.433, 6.643, 3.197], [10.474, 2.981, 0.265], [1.596, 0.87, 3.697], [3.712, 9.653, 4.792], [0.7, 9.289, 2.632], [8.73, 3.431, 7.798], [9.237, 6.025, 2.334], [10.361, 0.942, 8.677], [0.496, 4.65, 3.493], [7.404, 1.945, 0.183], [1.56, 8.925, 5.618], [5.108, 7.477, 5.481], [4.884, 1.986, 1.302], [9.167, 10.374, 4.325], [8.174, 6.901, 5.249], [4.051, 0.868, 9.808], [5.142, 9.661, 7.052], [10.067, 5.108, 6.185], [6.322, 9.833, 0.704], [0.699, 3.291, 7.912], [7.166, 6.689, 0.693], [6.767, 5.488, 6.943], [4.935, 4.738, 5.099], [10.323, 2.264, 2.758], [2.246, 8.171, 0.393], [9.712, 8.976, 6.753], [10.084, 8.126, 0.364], [9.508, 0.367, 1.207], [7.801, 4.745, 4.099], [4.248, 8.935, 9.508], [2.553, 0.021, 7.904], [8.447, 9.831, 9.177], [2.6, 6.073, 9.802], [8.815, 6.744, 8.46], [2.106, 3.304, 1.892], [10.364, 7.301, 4.143], [5.944, 4.156, 2.354], [0.835, 6.065, 8.083], [2.728, 3.197, 9.584], [7.728, 1.878, 3.036], [1.876, 3.484, 5.375], [2.139, 6.135, 5.406], [7.287, 9.167, 5.88], [8.633, 4.007, 1.476], [0.735, 8.807, 8.837], [9.419, 2.602, 5.292], [5.885, 9.157, 3.33], [3.423, 10.104, 1.861], [10.34, 5.47, 10.233]], "Ti": [[4.245, 0.618, 7.931], [3.979, 4.622, 9.122], [0.993, 9.836, 7.068], [1.496, 2.809, 3.535], [9.936, 7.777, 2.237], [9.413, 5.63, 4.569], [3.044, 7.845, 5.573], [10.316, 0.391, 3.04], [3.24, 6.476, 1.068], [9.511, 5.128, 8.456], [4.785, 7.961, 8.197], [7.337, 5.274, 2.245], [8.609, 2.149, 1.486], [9.854, 2.006, 6.986], [10.438, 4.673, 1.445], [2.983, 9.856, 0.116], [2.512, 9.711, 3.356], [3.733, 3.371, 5.666], [1.84, 6.131, 3.535], [5.57, 9.608, 5.079], [1.002, 7.097, 9.749], [5.888, 0.954, 10.487], [8.99, 8.647, 5.238], [6.894, 3.855, 7.73], [7.122, 6.522, 9.321], [7.243, 9.919, 7.683], [1.436, 4.897, 6.783]]}}, "run_times": ["melt and quench on the learned potential PET-MAD-S 1.6 (with VASP's single points, to correct its pressure), 6 runs (98 to 102 atoms): 7,052 to 11,091 s each on 4 vCPUs (AMD EPYC).", "r²SCAN+rVV10 relaxation in VASP, 6 runs (98 to 102 atoms): 688 to 1,070 s each on 16 vCPUs (AMD EPYC, Intel Xeon).", "r²SCAN response to a field in VASP, 4 runs (98 to 102 atoms): 1,358 to 2,950 s each on 16 vCPUs (AMD EPYC, Intel Xeon).", "r²SCAN+rVV10 force constants in VASP, 4 runs (98 to 102 atoms): 827 to 2,425 s each on 16 vCPUs (AMD EPYC).", "r²SCAN+rVV10 elastic constants in VASP, 6 runs (98 to 102 atoms): 1,612 to 3,841 s each on 16 vCPUs (AMD EPYC, Intel Xeon).", "HSE06 levels in VASP, 4 runs (98 to 102 atoms): 274 to 388 s each on 16 vCPUs (AMD EPYC, Intel Xeon).", "r²SCAN optical spectrum in VASP, 4 runs (98 to 102 atoms): 700 to 956 s each on 16 vCPUs (AMD EPYC, Intel Xeon)."]}